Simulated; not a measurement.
{"formula": "Rb3GdF6", "space_group": "C2", "property": "effective masses", "method": {"name": "r²SCAN without spin–orbit coupling or phonons, as the bare bands' conductivity masses, averaged over each edge's carriers at 300 K", "program": "The DFT code and BoltzTraP2 26.3.1", "known_error": "We have no test on magnets or on bands as narrow as its holes', whose masses depend strongly on the functional, and whose real carriers often hop as small polarons."}, "notes": ["A carrier's mass is the harmonic mean over directions.", "The distance to the next band is the least at one k-point, among the states within 0.1 eV of the edge.", "A density-of-states mass is that of one band with both spins which would hold as many carriers.", "Spin–orbit coupling on its heavy atoms can change the masses markedly.", "The moments are held in their order, which a real crystal may have lost at 300 K. Another order, even of nearly the same energy, can halve or double a heavy mass.", "Values are capped at 50 mₑ. A heavier mass is only rough, and the interpolation's noise can make it far too light.", "The remaining notes are on the crystal's structure and ground state.", "The gap of a halide in r²SCAN is typically 25 to 35% too narrow, by our tests.", "r²SCAN can choose the wrong magnetic order, or give one to a crystal that really has none."], "caution": "Some of these results are doubtful; see the notes after them.", "structure": {"cell": {"a": 11.445, "b": 6.678, "c": 6.781, "beta": 124.28}, "sites": [["Rb", "2a", 0, 0, 0], ["Rb", "4c", 0.2465, 0.9857, 0.7262], ["Gd", "2b", 0, 0.5034, 0.5], ["F", "4c", 0.0681, 0.2651, 0.3577], ["F", "4c", 0.0712, 0.7259, 0.3454], ["F", "4c", 0.2149, 0.5374, 0.8331]], "relaxed_in": "r²SCAN", "starting_structure": "a calculated one from the Alexandria database"}, "values": {"electron_mass_mₑ": 0.57, "electron_masses_by_direction_mₑ": {"at 6° from the normal to the bc plane": 0.54, "along b": 0.57, "at 6° from c": 0.61}, "electron_density_of_states_mass_mₑ": 0.39, "effective_density_of_conduction_states_at_300_K_per_cm3": 6.1e+18, "conduction_bottom_at": "Γ", "distance_to_the_next_conduction_band_of_its_spin_eV": 0.17, "distance_to_the_conduction_bottom_of_the_other_spin_eV": 0.05, "hole_mass_mₑ": 29, "hole_masses_by_direction_mₑ": {"along c": 23, "along b": 24, "normal to the bc plane": "over 50"}, "hole_density_of_states_mass_mₑ": 23, "effective_density_of_valence_states_at_300_K_per_cm3": 2.7e+21, "valence_top_at": "Γ", "distance_to_the_next_valence_band_of_its_spin_eV": 0.0, "distance_to_the_valence_top_of_the_other_spin_eV": 0.76}, "ground_state": {"method": "r²SCAN", "program": "dft", "energy_above_hull_meV_per_atom": 30, "magnetic_order": "ferromagnetic", "kind_of_order_is_decided_in_this_method": false}, "notes_on_the_results": {"notes": ["Holes, whose edge lies at Γ: 23.4 mₑ along c, 23.6 along b and 52 normal to the bc plane, with a harmonic mean of 28.8. Their density-of-states mass, that of one band with both spins which would hold as many carriers as all their valleys do, is 22.9 mₑ. At the edge's own wavevector, the next band of its spin lies 0.02 eV lower. Among the states within 0.1 eV of the edge, that vertical distance falls to zero. The other spin's edge lies about 0.76 eV lower.", "A check of the slopes at some points suggests that the interpolation makes the holes about 8% too heavy.", "The remaining notes are on the crystal's structure and ground state.", "Another structure of this formula, one built by analogy in space group P2_1/c, lies 8 meV per atom below the crystal.", "The magnetic order is undecided, since the lowest states are too close to rank with confidence.", "The gap depends on the order: in r²SCAN and on the same k-points, another state, with opposed spins and no net moment, has a gap that is 0.05 eV wider."]}, "run_times": {"this_property": ["r²SCAN single point with band energies, 6 runs (10 atoms, 196 k-points, spin-polarised): from 20 s (bands at 1 k-point) to 74 s (bands at 320 k-points) on 16 vCPUs (Intel Xeon), summing to 4.6 min.", "BoltzTraP2, band interpolation and Boltzmann transport (10 atoms, 12 bands, 396 irreducible k-points): 8 s on 4 vCPUs (AMD EPYC).", "Together these used 74 vCPU-minutes."]}}